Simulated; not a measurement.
{"formula": "Ba2WO3F4", "space_group": "Cc", "property": "barrier to an ion's migration", "of": {"ion": "Ba", "charge": 2, "mechanism": "vacancy", "path": "the easiest that leads in all three directions"}, "method": {"name": "r²SCAN in a supercell, on paths from nudged elastic bands in the learned potential PET-MAD", "program": "The DFT code, with UPET 0.3.1 and ASE 3.30 for the paths", "known_error": "For doubly charged ions in crystals without moments we have compared only four barriers with measurements, which plain r²SCAN missed by 0.1 to 0.3 eV, three of them too low."}, "notes": ["The barrier is the least energy, above the lowest form of one isolated vacancy, at which the hops that were found join into one network in three directions. The energy to make the vacancy, its binding to other defects, and zero-point motion are left out.", "The supercell has 60 atoms and repeats every 9.3 Å, with the crystal's lattice held. The vacancy is made by removing Ba²⁺, against a uniform background charge, so no polaron goes with it.", "The potential's own figures and the size corrections come from structures that the learned potential PET-MAD relaxed and DFT didn't. The potential was trained on r²SCAN, and has no notion of charge.", "Each energy has its own size correction, for the strain between the defect and its periodic copies, which the potential finds in a cell of 300 atoms. By a sum over point charges, the charge's interaction with its copies makes the barrier too high by about 0.7 eV divided by the static permittivity, which wasn't calculated.", "An element's sites are numbered in the order in which the structure lists them.", "The search follows a limited number of forms and hops, and can miss a lower path.", "Fixed settings of the search for hops, unless a run says otherwise: BFGS relaxes the defect's forms to 0.015 eV/Å or for 150 steps, whichever comes first. Each hop is first relaxed halfway along, in up to 5 of the roomiest ways past the atoms in between. Only hops that may bear on a barrier, and a few more, get a band, by one of those ways. Another way gets one only if its middle lies below that band's top, so a lower way can be missed. A band starts with 5 to 9 images between its ends, and has springs of 1 eV/Å² and the improved tangent. FIRE moves it to 0.3 eV/Å or for 25 steps, and then, with its top image climbing and looser limits for the others, to 0.04 eV/Å or for 80 steps. A band that passes a resting place is split there. A top image that hasn't settled is then moved on its own, by BFGS. A hop is given up if its ends relax to other places, if over 0.12 eV/Å is left on its top image, or if an atom jumps over 2.2 Å between images. In a larger cell BFGS relaxes each form and saddle to 0.01 eV/Å or for 110 steps, with a saddle kept from moving along its unstable mode, or along its band if none is found. It counts as lost there if its fastest atom's distance to one of its 4 nearest neighbours changes by over 0.3 Å. Any band still running 120 minutes into the search is stopped, and so is any relaxation at 180 minutes.", "Fixed settings of the denser bands in PET-MAD: up to 12 hops that still have no saddle, and may decide the easiest path or the barrier that was asked for, get such bands from two starts, and keep the lower. Those have 7 to 35 images between their ends, whatever number the run has set, and springs of 5 eV/Å². FIRE moves them whole for up to 250 steps, and only then do their top images climb, by BFGS. They are given up 220 minutes into the search, and in this potential the search's other two limits on time are 180 minutes longer than usual.", "Fixed settings of DFT's correction of a hop: it takes up to 10 quasi-Newton steps, which start from the potential's force constants and move no atom over 0.2 Å. They end once the next is predicted to change the energy by under 0.02 eV, or 0.06 after the last that is allowed, and that change is added. A saddle whose first forces reach 0.15 eV/Å (rms) is also tested by a step off it, if any step is left.", "The values leave out spin–orbit coupling.", "The remaining notes are on the crystal's structure and ground state.", "In a wide-gap oxide of Ti, V, Nb, Ta, Mo or W, the gap in r²SCAN is typically 0 to 15% below the measured edge of absorption, by our tests.", "With spin–orbit coupling a gap in r²SCAN is usually too narrow, so it needn't be nearer the real one than the gap without."], "structure": {"cell": {"a": 11.481, "b": 9.438, "c": 7.186, "beta": 126.06}, "sites": [["Ba", "4a", 0, 0.1181, 0], ["Ba", "4a", 0.2076, 0.3246, 0.6716], ["W", "4a", 0.3827, 0.031, 0.5483], ["O", "4a", 0.0583, 0.4077, 0.1783], ["O", "4a", 0.2833, 0.1835, 0.3929], ["O", "4a", 0.3674, 0.0607, 0.7919], ["F", "4a", 0.0022, 0.1507, 0.3785], ["F", "4a", 0.1886, 0.0834, 0.893], ["F", "4a", 0.32, 0.4628, 0.0567], ["F", "4a", 0.4619, 0.1664, 0.1905]], "relaxed_in": "r²SCAN", "starting_structure": "a calculated one from the Materials Project"}, "values": {"barrier_in_all_three_directions_eV": 1.52, "hops_calculated_in_DFT": [{"between": "Ba1 and Ba2", "length_Å": 4.65, "saddle_above_the_lowest_form_eV": 1.34}, {"between": "Ba1 and Ba1", "length_Å": 4.23, "direction": "along ⟨012⟩", "saddle_above_the_lowest_form_eV": 1.52}], "energy_above_the_lowest_form_eV": {"Ba1": 0.0, "Ba2": 0.17}, "neighbours_of_the_moving_ion": {"at_the_limiting_saddle": "5 F at 2.37 to 2.67 Å and 1 O at 3.01 Å", "nearest_other_atom_there": "W at 3.67 Å", "nearest_F_there_had_they_not_moved": "1.73 to 2.86 Å", "nearest_F_when_it_is_on_its_lattice_site": "7 at 2.69 to 3.01 Å"}, "size_correction_in_the_barrier_eV": -0.25, "by_the_learned_potential_alone": {"barrier_in_all_three_directions_eV": 1.49, "energies_along_the_limiting_hop_without_size_correction_eV": [0.0, 0.27, 0.9, 1.46, 1.69, 1.74, 1.25, 0.3, 0.0], "limiting_hop_bows_by_Å": 0.4}}, "ground_state": {"method": "r²SCAN", "program": "dft", "energy_above_hull_meV_per_atom": 0, "magnetic_order": "none"}, "notes_on_the_results": {"notes": ["As the potential relaxes it, without DFT, the vacancy is lowest at Ba1. It is 0.13 eV higher at Ba2.", "The path also needs 1 other kind of hop, with a lower saddle, which this calculation left to the potential.", "On the potential's vacancy and saddle, r²SCAN found forces of 0.16 eV/Å (rms). Relaxing them in r²SCAN moved atoms by up to 0.09 Å. That took 1 step for the vacancy and 1 step for the saddle.", "Of 11 candidate hops, the potential has a finished band for 5. With no correction for the cell's size, it has the limiting hop's top at 1.74 eV. The lowest hops that this calculation left to the potential are one from Ba1 to Ba2, of 3.90 Å, with its top at 0.80 eV; one from Ba1 to Ba2, of 4.84 Å, at 2.30 eV; one from Ba1 to Ba2, of 4.24 Å, at 2.44 eV. Those with no finished band include one from Ba1 to Ba2, of 4.38 Å, whose roughly relaxed middle lies at 2.50 eV.", "The easiest path, which crosses the crystal along ⟨110⟩, or along a like direction in a separate row, takes 1.34 eV, by a calculation that rests partly on structures which only the potential relaxed.", "In the supercell the potential has 1.27 eV for the saddle that limits its own easiest path, and on the same structures, with no atom moved, a second potential, PET-OMat, has 1.54 eV."]}, "run_times": {"this_property": ["The learned potential PET-MAD, relaxations and nudged elastic bands for a vacancy's hops, then single points of the smaller cell in PET-OMat (59 atoms, at least 5 paths, minima and saddles relaxed again with 299 atoms): 6.8 min on 16 vCPUs (AMD EPYC).", "The learned potential PET-MAD, finite-difference Hessian to precondition DFT's steps, 4 runs (59 atoms): 29 to 38 s each on 4 vCPUs (AMD EPYC), summing to 2.1 min.", "r²SCAN single point, 10 runs (59 atoms, 1 k-point, charged cell): 12 to 28 s each on 4 vCPUs, summing to 3.9 min.", "Together these used 2.2 vCPU-hours."]}}